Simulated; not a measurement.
{"formula": "SrCaS6", "space_group": "C2", "property": "orbital make-up of the electronic states", "method": {"name": "r²SCAN, with Löwdin's projections of the states", "program": "our DFT code", "known_error": "In our tests on 61 crystals, our DFT code and VASP agreed within 0.05 eV on a centre and 1 point on a share nine times in ten, but another choice of orbitals often changes a share by 10 to 60% of itself, and typically moves a centre by 0.1 eV, or by 0.3 for an early metal's d and 0.7 for a metal's p."}, "notes": ["Our DFT code projects the states on free atoms' orbitals, made orthogonal by Löwdin's method, and our own script averages over energy, so counts and shares are approximate.", "A shell's centre is the mean energy of the middle 80% of its filled states, over all its element's atoms, and its marks are the means around their 10% and 90% points. Its count includes its share of the bonds, so a formally empty shell has one too.", "Energies are from the valence-band top, and states are counted down to −17 eV. A shell may have gaps between its marks, so its centre is a mean and needn't be a level. Weight in a distant band can pull a mark far out, and the centre too.", "The shares of the highest filled and the lowest empty state are means over any states that are degenerate with them. Those within 0.3 eV can differ, since a flatter band nearby can outweigh that state.", "The rest of the states lies in shells that aren't named, such as most elements' outer s, or in no orbital, as between the atoms. Most metals' empty p shells aren't projected on, so their neighbours' counts and shares take in part of that weight.", "The empty d shells of Sr and Ca are projected on for the shares, and not for the counts.", "The d shells of Sr and Ca are wide enough to take in part of the neighbours' states, so their weight in the filled states can be too high.", "The remaining notes are on the crystal's structure and ground state.", "The gap in r²SCAN is typically 20 to 30% too narrow, by our tests."], "values": {"filled_shells": {"S 3p": {"electrons_per_atom": 4.6, "centre_eV": -3.86, "lower_mark_eV": -7.7, "upper_mark_eV": -1.4}}, "shares_within_0.3_eV_of_the_valence_band_top_percent": {"S 3p": 94, "Ca 3d": 2, "Sr 4d": 1, "the rest": 2}, "shares_within_0.3_eV_of_the_conduction_band_bottom_percent": {"S 3p": 57, "Ca 3d": 12, "Sr 4d": 8, "the rest": 22}, "shares_of_the_highest_filled_state_percent": {"S 3p": 96, "Ca 3d": 2, "Sr 4d": 1, "the rest": 1}, "shares_of_the_lowest_empty_state_percent": {"S 3p": 59, "Ca 3d": 11, "Sr 4d": 2, "the rest": 27}}, "structure": {"cell": {"a": 7.881, "b": 7.075, "c": 6.838, "beta": 90.7}, "sites": [["Sr", "2a", 0, 0, 0], ["Ca", "2b", 0, 0.495, 0.5], ["S", "2a", 0, 0.456, 0], ["S", "2b", 0, 0.9697, 0.5], ["S", "4c", 0.1583, 0.6331, 0.8441], ["S", "4c", 0.1751, 0.1493, 0.6342]], "relaxed_in": "r²SCAN", "starting_structure": "a calculated one from the Open Quantum Materials Database"}, "ground_state": {"method": "r²SCAN", "program": "our DFT code", "energy_above_hull_meV_per_atom": 66, "magnetic_order": "none"}, "run_times": {"this_property": ["Our DFT code, r²SCAN single point with density of states, 2 runs (8 atoms, 100 k-points, 968-point k-mesh for the density of states): 21 s each on 16 vCPUs (AMD EPYC).", "Of these, the runs added for the analysis of the shells (methods run: r²SCAN) used 5.6 vCPU-minutes.", "Of these, the runs added for the analysis of the band edges (methods run: r²SCAN) used 5.6 vCPU-minutes.", "A calculation may also rest on runs that weren't added for it."]}}